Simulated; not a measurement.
{"formula": "AgCuAl2Te4", "space_group": "I-4", "property": "point defect", "of": {"defect": "Mn on Cu's site"}, "method": {"name": "HSE06 supercell at one k-point, with the atoms held where r²SCAN+rVV10 left them after a search in PBEsol, and corrected for its size", "program": "VASP 6.6.1, with our DFT code for the band gap and the permittivities, and pydefect 0.10.1 for the correction", "known_error": "Twelve levels of V to Ni in five semiconductors, none an oxide or halide, lay 0.2 eV too near the valence band on average and up to 0.75."}, "notes": ["Charges from +4 to −2 were calculated, in a supercell of 48 atoms whose images lie 11.5 Å apart. There, at one mean-value k-point, away from Γ, VASP relaxed 37 defect structures with PBEsol, and then, with r²SCAN+rVV10, the best at each charge that the defect held. A relaxation stops, often at its first step in the second functional, once it is predicted to gain under 4 meV more in the first or 8 meV in the second, and that gain is counted. One that runs out of steps may have up to 50 meV left. The size correction (after Kumagai and Oba) uses a static permittivity of 9.7 to 9.9 by axis.", "Where Mn has a partly filled d or f shell, its levels are less sure, since its structures and spins are r²SCAN's, and a hybrid too can misplace such a shell.", "Only the nearest neighbours are listed, so longer bonds may be left out.", "The remaining notes are on the crystal's structure and ground state.", "r²SCAN+rVV10 puts Cu's and Ag's filled d levels too high, so such a compound's gap is typically 0.6 to 1.1 eV too narrow, and can close.", "With spin–orbit coupling a gap in r²SCAN+rVV10 is usually too narrow, so it needn't be nearer the real one than the gap without."], "structure": {"cell": {"a": 6.16, "c": 12.05}, "sites": [["Ag", "2a", 0, 0, 0], ["Cu", "2c", 0, 0.5, 0.25], ["Al", "2b", 0, 0, 0.5], ["Al", "2d", 0, 0.5, 0.75], ["Te", "8g", 0.2372, 0.2445, 0.3692]], "relaxed_in": "r²SCAN+rVV10", "starting_structure": "a calculated one from the Open Quantum Materials Database"}, "values": {"host_band_gap_eV": 2.12, "stable_charges": [1, 0], "transition_levels": [{"charges": "+1/0", "above_valence_band_eV": 1.95, "below_conduction_band_eV": 0.17}]}, "ground_state": {"method": "r²SCAN+rVV10", "program": "our DFT code", "energy_above_hull_meV_per_atom": 7, "magnetic_order": "none"}, "notes_on_the_results": {"notes": ["VASP then ran HSE06 on three of the defect's structures and on the perfect cell, with the atoms held. Those are the states that were stable in r²SCAN or might become so, and the hybrid hasn't tested any other charge. The valence-band top is the perfect cell's highest level, moved by r²SCAN's step from its k-point to the true top, and the gap of 2.1 eV is HSE06's by our DFT code. These values leave out spin–orbit coupling, which narrows the ground state's gap by 0.14 eV.", "As the Fermi level rises through the gap, the defect's charge goes from +1 to 0. (+1/0) lies 1.95 eV above the valence-band top and 0.17 eV below the conduction-band bottom. No negative state was found to be stable in the gap (though the crossing (0/−1) lies only 0.48 eV inside the conduction band).", "Counting from the valence-band top, the study from r²SCAN+rVV10's energies, in the same gap, has (+1/0) at 1.76 eV.", "At a charge of +1, with five unpaired electrons and 98% of the atoms' spin on one Mn, it has 4 Te at 2.72 Å, where Cu had 4 Te at 2.58 Å. At a charge of 0, with four unpaired electrons and 96% of the atoms' spin on one Mn, it has 4 Te at 2.64 to 2.70 Å, where Cu had 4 Te at 2.58 Å."]}, "run_times": {"this_property": ["Our DFT code, r²SCAN single point, 2 runs (8 atoms): 10 s (36 k-points) and 19 s (200 k-points) on 4 vCPUs (AMD EPYC).", "Our DFT code, r²SCAN single point with band energies, 3 runs (8 atoms): from 14 s (36 k-points, bands at 18 k-points) to 20 s (36 k-points, bands at 62 k-points) on 4 vCPUs (AMD EPYC), summing to 48 s.", "Our DFT code, HSE06 single point with band energies (8 atoms, 4×4×4 k-mesh, bands at 2 k-points): 80 s on 16 vCPUs (AMD EPYC).", "Our DFT code, r²SCAN DFPT Γ-point phonons, permittivity and Born charges with their ground state (8 atoms, 75 k-points, 6×6×6 k-mesh for the density and further k-points of its own for the field's response): 62 s on 16 vCPUs (AMD EPYC).", "pydefect, finite-size charge corrections, 38 runs: 2 to 3 s each on 4 vCPUs (AMD EPYC), summing to 82 s.", "Its runs, timed or not, include those on the perfect crystal, and the semilocal search for the defect's structures."]}}